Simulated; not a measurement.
{"formula": "RbSrAcCl6", "space_group": "P-31c", "property": "relaxed structure and formation energy", "method": {"name": "r²SCAN+rVV10", "program": "dft", "known_error": "On compounds with a large volume per atom in our tests, it missed measured formation enthalpies by 0.06 eV per atom and volumes by 1.7% on average."}, "notes": ["A learned potential took the relaxation's first steps, and DFT finished it. No distortion of lower symmetry was looked for, except any that an order of spins or orbitals brings, so the crystal may be unstable against one.", "The values with spin–orbit coupling rest on a further run, with no atom moved. All the others leave it out.", "The hull is built from a list of measured and predicted phases of these elements, in the same method. Most of those were relaxed by a learned potential and then loosely by DFT, which in a few left the potential's cell as it was.", "The formation energy is relative to bcc Rb, fcc Sr (ferromagnetic in r²SCAN+rVV10, unlike the real metal; the moments lower that metal by about 8 meV per Sr atom), fcc Ac and Cl₂ molecules.", "Our list of phases has no other structure of this formula, so none was compared.", "Actinium has no stable isotope, so this crystal is radioactive.", "The gap of a halide in r²SCAN+rVV10 is typically 25 to 35% too narrow, by our tests."], "structure": {"cell": {"a": 7.675, "c": 12.765}, "sites": [["Rb", "2b", 0, 0, 0], ["Sr", "2c", "1/3", "2/3", 0.25], ["Ac", "2d", "2/3", "1/3", 0.25], ["Cl", "12i", 0, 0.3661, 0.6293]], "relaxed_in": "r²SCAN+rVV10", "before_relaxation": {"source": "a calculated one from the Alexandria database", "space_group": "P-31c", "cell": {"a": 7.733, "c": 13.693}, "sites": [["Rb", "2b", 0, 0, 0], ["Sr", "2c", "1/3", "2/3", 0.25], ["Ac", "2d", "2/3", "1/3", 0.25], ["Cl", "12i", 0.0022, 0.3672, 0.6366]]}}, "values": {"formation_energy_eV_per_atom": -2.701, "energy_above_hull_meV_per_atom": 128, "cohesive_energy_eV_per_atom": 4.31, "band_gap_eV": 5.89, "gap_is_direct": true, "least_direct_gap_eV": 5.89, "density_g_per_cm3": 3.13, "volume_Å3_per_atom": 36.18, "magnetic_order": "none", "formation_energy_with_spin_orbit_eV_per_atom": -2.699, "band_gap_with_spin_orbit_eV": 5.89, "least_direct_gap_with_spin_orbit_eV": 5.89, "dimensions_of_bonding": 3, "is_polar": false, "nearest_neighbours_Å": {"Ac–Cl": 2.89, "Sr–Cl": 2.89, "Rb–Cl": 3.26}, "neighbours": {"Rb": "6 Cl at 3.26 Å [RbCl₆ octahedron, angles 83 to 97°]", "Sr": "6 Cl at 2.89 Å [SrCl₆ octahedron, angles 80 to 94°]", "Ac": "6 Cl at 2.89 Å [AcCl₆ octahedron, angles 80 to 94°]", "Cl": "1 Sr at 2.89 Å, 1 Ac at 2.89 Å and 1 Rb at 3.26 Å"}, "lowest_mixture_of_other_formulas": [{"formula": "RbAcCl4", "space_group": "Pnma", "share_of_atoms": 0.667, "formation_energy_eV_per_atom": -2.777, "structure_is_by_analogy": true}, {"formula": "SrCl2", "space_group": "Pnma", "share_of_atoms": 0.333, "formation_energy_eV_per_atom": -2.932, "structure_is_by_analogy": true}], "energy_above_that_mixture_meV_per_atom": 128}, "notes_on_the_results": {"notes": ["Through its 6 Cl, Sr shares edges with 3 Ac. Through its 6 Cl, Ac shares edges with 3 Sr. That count leaves out Rb.", "The SrCl₂ in the mixture lies 9 meV per atom below a measured form, which is in space group Fm-3m (COD 1541509).", "No moments survive from a start with parallel spins.", "The band gap is direct, at Γ."]}, "run_times": {"relaxation_and_ground_state": ["The learned potential PET-MAD, first guess at the structure, which DFT may not use (18 atoms): 19 s on 4 vCPUs (Intel Xeon).", "r²SCAN+rVV10 single point, 2 runs (18 atoms): 56 s (12 k-points) and 2.2 min (18 k-points, spin-polarised) on 4 vCPUs (Intel Xeon).", "r²SCAN+rVV10 relaxation, 3 runs (18 atoms): from 13 s (18 k-points, 2 steps) to 2.7 min (18 k-points, 11 steps) on 16 vCPUs, summing to 3.5 min.", "r²SCAN+rVV10 single point with band energies (18 atoms, 18 k-points, bands at 24 k-points): 33 s on 16 vCPUs (Intel Xeon).", "r²SCAN+rVV10 single point with band energies (18 atoms, 18 k-points, bands at 9 k-points): 1.7 min on 4 vCPUs (Intel Xeon).", "r²SCAN+rVV10+SOC single point with band energies (18 atoms, 12 k-points, bands at 7 k-points): 41 s on 16 vCPUs (AMD EPYC).", "Together these used 96 vCPU-minutes."]}}